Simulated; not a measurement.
{"formula": "Co2Fe3Cr(PO4)6", "space_group": "R3", "property": "orbital make-up of the electronic states", "method": {"name": "r²SCAN+U (U = 2.3 eV on Co, 2.5 eV on Fe and 1 eV on Cr), with Löwdin's projections of the states", "program": "our DFT code", "known_error": "In our tests on eleven compounds of Cr to Ni, VASP's U, which acts on other orbitals than our DFT code's, gave the d states 1 to 9 points more of the valence edge, in one made the lowest empty state another band's, and moved the d states' centre up by up to 0.4 eV and the anion's p down by up to 0.6 in the five where those were compared, while another choice of orbitals often changes a share by 10 to 60% of itself."}, "notes": ["Our DFT code projects the states on free atoms' orbitals, made orthogonal by Löwdin's method, and our own script averages over energy, so counts and shares are approximate.", "A shell's centre is the mean energy of the middle 80% of its filled states, over all its element's atoms, and its marks are the means around their 10% and 90% points. Its count includes its share of the bonds, so a formally empty shell has one too.", "What a shell has below the lowest energy that is counted, as in the 2s bands of N, O and F, is left out, so its count can be short.", "Energies are from the valence-band top, and states are counted down to −12 eV. A shell may have gaps between its marks, so its centre is a mean and needn't be a level. Weight in a distant band can pull a mark far out, and the centre too.", "The U lowers the filled states of the shell that it acts on and raises the empty ones, so these figures depend on its size.", "The shares of the highest filled and the lowest empty state are means over any states that are degenerate with them. Those within 0.3 eV can differ, since a flatter band nearby can outweigh that state.", "The rest of the states lies in shells that aren't named, such as most elements' outer s, or in no orbital, as between the atoms. Most metals' empty p shells aren't projected on, so their neighbours' counts and shares take in part of that weight.", "The remaining notes are on the crystal's structure and ground state.", "In our tests on oxides, the gap in r²SCAN with a U missed measured ones by 0.5 eV on average, and was about as often too wide as too narrow.", "r²SCAN+U can choose the wrong magnetic order, or give one to a crystal that really has none."], "caution": "The crystal's structure or ground state is in some doubt; see the notes after the results.", "structure": {"cell": {"a": 8.524, "c": 20.438}, "sites": [["Co", "3a", 0, 0, -0.0011], ["Co", "3a", 0, 0, 0.4995], ["Fe", "3a", 0, 0, 0.1422], ["Fe", "3a", 0, 0, 0.3543], ["Fe", "3a", 0, 0, 0.6417], ["Cr", "3a", 0, 0, 0.8551], ["P", "9b", 0.0393, 0.6698, 0.914], ["P", "9b", 0.0411, 0.3726, 0.4147], ["O", "9b", -0.0081, 0.7964, 0.3097], ["O", "9b", 0.0083, 0.1903, 0.81], ["O", "9b", 0.0106, 0.8377, 0.9194], ["O", "9b", 0.0246, 0.1867, 0.4265], ["O", "9b", 0.1444, 0.6827, 0.8529], ["O", "9b", 0.1459, 0.4643, 0.3539], ["O", "9b", 0.1649, 0.6816, 0.2396], ["O", "9b", 0.1662, 0.4811, 0.7405]], "relaxed_in": "r²SCAN+U (U = 2.3 eV on Co, 2.5 eV on Fe and 1 eV on Cr)", "starting_structure": "a calculated one from the Materials Project"}, "values": {"filled_shells": {"Co 3d": {"electrons_per_atom": 7.1, "centre_eV": -2.63, "lower_mark_eV": -5.3, "upper_mark_eV": -0.5}, "Fe 3d": {"electrons_per_atom": 5.6, "centre_eV": -5.68, "lower_mark_eV": -7.8, "upper_mark_eV": -1.8}, "Cr 3d": {"electrons_per_atom": 3.9, "centre_eV": -3.67, "lower_mark_eV": -7.3, "upper_mark_eV": -0.8}, "P 3p": {"electrons_per_atom": 1.0, "centre_eV": -5.31, "lower_mark_eV": -7.2, "upper_mark_eV": -2.4}, "O 2p": {"electrons_per_atom": 5.1, "centre_eV": -3.14, "lower_mark_eV": -7.1, "upper_mark_eV": -0.6}}, "shares_within_0.3_eV_of_the_valence_band_top_percent": {"O 2p": 79, "Co 3d": 13, "Fe 3d": 5, "Cr 3d": 1, "the rest": 2}, "shares_within_0.3_eV_of_the_conduction_band_bottom_percent": {"O 2p": 57, "Cr 3d": 34, "Co 3d": 4, "Fe 3d": 1, "P 3p": 1, "the rest": 3}, "shares_of_the_highest_filled_state_percent": {"O 2p": 50, "Co 3d": 44, "Cr 3d": 3, "Fe 3d": 2, "the rest": 1}, "shares_of_the_lowest_empty_state_percent": {"O 2p": 55, "Cr 3d": 36, "Co 3d": 3, "Fe 3d": 2, "P 3p": 1, "the rest": 3}, "other_spins_edge_below_the_valence_band_top_eV": 0.16, "other_spins_edge_above_the_conduction_band_bottom_eV": 2.15, "top_and_bottom_have_opposite_spins": false}, "ground_state": {"method": "r²SCAN+U", "program": "our DFT code", "energy_above_hull_meV_per_atom": 41, "magnetic_order": "ferrimagnetic"}, "notes_on_the_results": {"notes": ["The remaining notes are on the crystal's structure and ground state.", "The electrons with a U may settle in several states, and this is the lowest that a search found in this cell."]}, "run_times": {"this_property": ["Our DFT code, r²SCAN+U single point with density of states (36 atoms, 5×5×5 k-mesh, 8×8×8 k-mesh for the density of states, spin-polarised): 14 min on 16 vCPUs (AMD EPYC)."]}}